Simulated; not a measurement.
{"formula": "CrNi5As", "space_group": "P4/mmm", "property": "plasma frequency and Fermi velocity", "method": {"name": "r²SCAN", "program": "The DFT code and BoltzTraP2 26.3.1", "known_error": "In our tests on 28 metals, its plasma frequencies missed the measured ones by 13% in the median and were mostly too high, most of all in the magnets Fe and FeSn, at 1.7 and 2.6 times the measured."}, "notes": ["BoltzTraP2 interpolated the bands from 3800 irreducible k-points. The sums over the Fermi surface are at 300 K, without spin–orbit coupling. The plasma frequency is Drude's, unscreened. All electrons are taken to have one mean free path λ, which isn't calculated. Correlations that make electrons heavier are left out.", "These are the figures of the magnetic order that is given, and can change much with that order.", "The remaining notes are on the crystal's structure and ground state.", "r²SCAN puts the magnetic metals Cr, Fe and Co too low in energy beside many of their compounds, so one that has been made can seem unstable, most of all where that element is among its competing phases.", "r²SCAN can give a metal moments that are too large, or that the real one lacks, and can choose the wrong order."], "structure": {"cell": {"a": 3.592, "c": 6.491}, "sites": [["Cr", "1a", 0, 0, 0], ["Ni", "1c", 0.5, 0.5, 0], ["Ni", "4i", 0, 0.5, 0.2707], ["As", "1d", 0.5, 0.5, 0.5]], "relaxed_in": "r²SCAN", "starting_structure": "a calculated one from the Alexandria database"}, "values": {"plasma_frequency_eV": 3.07, "rms_fermi_velocity_1e5_m_per_s": 2.05, "resistivity_times_mean_free_path_1e-16_ohm_m2": 13.9, "lowest_plasma_frequency_eV": 3.0, "highest_plasma_frequency_eV": 3.22, "resistivity_times_mean_free_path_along_best_axis_1e-16_ohm_m2": 13.7, "resistivity_times_mean_free_path_along_worst_axis_1e-16_ohm_m2": 14.3, "spin_polarisation_of_current_percent": 29}, "ground_state": {"method": "r²SCAN", "program": "dft", "energy_above_hull_meV_per_atom": 82, "magnetic_order": "ferromagnetic"}, "notes_on_the_results": {"notes": ["The plasma frequency is 3.00 eV in the ab plane and 3.22 along c, with a root mean square of 3.07.", "The resistivity times λ is 13.7 × 10⁻¹⁶ Ω m² in the ab plane and 14.3 along c, with a harmonic mean of 13.9.", "The mean plasma frequency is 2.47 eV for the majority spin and 1.83 eV for the minority spin, which add in squares. In these sums the two spins have 0.96 and 0.07 states per eV and atom, with root-mean-square velocities of 1.70 and 4.79 × 10⁵ m/s. With one relaxation time, the current's spin polarisation is 29%, in favour of the majority spin."]}, "run_times": {"this_property": ["r²SCAN single point with band energies, 17 runs (7 atoms, 1,024 k-points, spin-polarised): from 13 s (bands at 90 k-points) to 24 s (bands at 320 k-points) on 16 vCPUs (AMD EPYC), summing to 5.2 min.", "BoltzTraP2, band interpolation and Boltzmann transport, 4 runs (7 atoms, 15 bands): from 8 s (90 irreducible k-points) to 22 s (1,430 irreducible k-points) on 4 vCPUs (AMD EPYC), summing to 50 s.", "BoltzTraP2, band interpolation and Boltzmann transport (7 atoms, 15 bands, 3,800 irreducible k-points): 84 s on 32 vCPUs (AMD EPYC).", "Together these used 2.2 vCPU-hours."]}}